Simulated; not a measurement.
{"formula": "CsSnBrF2", "space_group": "Cm", "property": "orbital make-up of the electronic states", "method": {"name": "r²SCAN+rVV10, with Löwdin's projections of the states", "program": "our DFT code", "known_error": "In our tests on 61 crystals, our DFT code and VASP agreed within 0.05 eV on a centre and 1 point on a share nine times in ten, but another choice of orbitals often changes a share by 10 to 60% of itself, and typically moves a centre by 0.1 eV, or by 0.3 for an early metal's d and 0.7 for a metal's p."}, "notes": ["Our DFT code projects the states on free atoms' orbitals, made orthogonal by Löwdin's method, and our own script averages over energy, so counts and shares are approximate.", "A shell's centre is the mean energy of the middle 80% of its filled states, over all its element's atoms, and its marks are the means around their 10% and 90% points. Its count includes its share of the bonds, so a formally empty shell has one too.", "What a shell has below the lowest energy that is counted, as in the 2s bands of N, O and F, is left out, so its count can be short.", "Energies are from the valence-band top, and states are counted down to −12 eV, or −17 for Cs 5p and Sn 5s. A shell may have gaps between its marks, so its centre is a mean and needn't be a level. Weight in a distant band can pull a mark far out, and the centre too.", "The shares of the highest filled and the lowest empty state are means over any states that are degenerate with them. Those within 0.3 eV can differ, since a flatter band nearby can outweigh that state.", "The rest of the states lies in shells that aren't named, such as most elements' outer s, or in no orbital, as between the atoms. Most metals' empty p shells aren't projected on, so their neighbours' counts and shares take in part of that weight.", "The empty d shell of Cs isn't projected on, so the other atoms' shares take in part of that weight.", "These states are calculated without spin–orbit coupling, which would split Br 4p, Cs 5p and Sn 5p.", "The remaining notes are on the crystal's structure and ground state.", "The gap of a halide in r²SCAN+rVV10 is typically 25 to 35% too narrow, by our tests."], "caution": "The crystal's structure or ground state is in some doubt; see the notes after the results.", "structure": {"cell": {"a": 6.14, "b": 6.254, "c": 7.359, "beta": 109.44}, "sites": [["Cs", "2a", 0, 0, 0], ["Sn", "2a", 0.3686, 0, 0.554], ["Br", "2a", 0.6304, 0, 0.2972], ["F", "4b", 0.098, 0.2822, 0.7236]], "relaxed_in": "r²SCAN+rVV10", "starting_structure": "a calculated one, made by putting other elements into a structure from the Materials Project or the Crystallography Open Database and relaxing it with the learned potential PET-OMat"}, "values": {"filled_shells": {"Cs 5p": {"electrons_per_atom": 6.0, "centre_eV": -6.7, "lower_mark_eV": -7.0, "upper_mark_eV": -5.4}, "Sn 5s": {"electrons_per_atom": 1.7, "centre_eV": -3.35, "lower_mark_eV": -6.6, "upper_mark_eV": -0.1}, "Sn 5p": {"electrons_per_atom": 1.0, "centre_eV": -2.66, "lower_mark_eV": -4.4, "upper_mark_eV": -0.2}, "Br 4p": {"electrons_per_atom": 5.6, "centre_eV": -1.33, "lower_mark_eV": -2.8, "upper_mark_eV": -0.4}, "F 2p": {"electrons_per_atom": 5.7, "centre_eV": -3.44, "lower_mark_eV": -5.5, "upper_mark_eV": -2.4}}, "shares_within_0.3_eV_of_the_valence_band_top_percent": {"Br 4p": 39, "Sn 5s": 33, "F 2p": 15, "Sn 5p": 10, "the rest": 2}, "shares_within_0.3_eV_of_the_conduction_band_bottom_percent": {"Sn 5p": 65, "Br 4p": 4, "F 2p": 2, "the rest": 27}, "shares_of_the_highest_filled_state_percent": {"Sn 5s": 37, "Br 4p": 36, "F 2p": 17, "Sn 5p": 9, "the rest": 2}, "shares_of_the_lowest_empty_state_percent": {"Sn 5p": 62, "Br 4p": 3, "F 2p": 2, "the rest": 32}}, "ground_state": {"method": "r²SCAN+rVV10", "program": "our DFT code", "energy_above_hull_meV_per_atom": 40, "magnetic_order": "none"}, "notes_on_the_results": {"notes": ["The highest energy at which Cs 5p holds most of the states is −6.41 eV, with no empty range between that and the next filled states.", "The remaining notes are on the crystal's structure and ground state.", "The crystal's relaxation moved far from the starting structure."]}, "run_times": {"this_property": ["Our DFT code, r²SCAN+rVV10 single point with density of states (5 atoms, 144 k-points, 1,352-point k-mesh for the density of states): 13 s on 16 vCPUs (AMD EPYC)."]}}